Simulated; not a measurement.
{"formula": "La3BCCl3", "space_group": "P-1", "property": "relaxed structure and formation energy", "method": {"name": "r²SCAN", "program": "dft", "known_error": "On oxides and halides in our tests, it missed measured formation enthalpies by 0.07 eV per atom and volumes by 1% on average. Its competing phases and elements may have used any of our builds. Put on one zero, their energies agreed within 0.13 meV per atom in nine of ten, but about one magnetic run in fifty ended in another state."}, "notes": ["A learned potential took the relaxation's first steps, and DFT finished it. No distortion of lower symmetry was looked for, except any that an order of spins or orbitals brings, so the crystal may be unstable against one.", "The states at the Fermi level are averaged over about 0.1 eV.", "A label such as La1 counts that element's sites, in the structure's order.", "Without a U, r²SCAN can turn an insulating oxide or halide with moments into a metal."], "caution": "Some of these results are doubtful; see the notes after them.", "values": {"formation_energy_eV_per_atom": -1.732, "energy_above_hull_meV_per_atom": 0, "cohesive_energy_eV_per_atom": 5.42, "band_gap_eV": 0.0, "states_at_fermi_level_per_eV_per_atom": 0.19, "unenhanced_sommerfeld_coefficient_mJ_per_K2_per_mol_of_atoms": 0.45, "density_g_per_cm3": 5.07, "volume_Å3_per_atom": 22.33, "magnetic_order": "antiferromagnetic", "kind_of_order_is_decided_in_this_method": true, "net_moment_μB_per_formula_unit": 0.0, "dimensions_of_bonding": 3, "is_polar": false, "nearest_neighbours_Å": {"B–C": 1.55, "La–C": 2.45, "La–Cl": 2.93}, "neighbours": {"La1 and La2": "2 C at 2.59 to 2.69 Å, 3 B at 2.74 to 3.12 Å, 4 Cl at 2.95 to 3.21 Å and 6 La at 3.54 to 3.97 Å", "La3": "1 C at 2.45 Å, 6 Cl at 2.93 to 3.36 Å and 6 La at 3.75 to 3.97 Å", "B": "1 C at 1.55 Å, 1 B at 1.70 Å (C–B–B 135°) and 6 La at 2.74 to 3.12 Å", "C": "1 B at 1.55 Å and 5 La at 2.45 to 2.69 Å", "Cl1": "4 La (1 at 2.93, 2 at 2.95 and 1 at 3.36 Å)", "Cl2 and Cl3": "5 La at 2.98 to 3.21 Å"}, "lowest_mixture_of_other_formulas": [{"formula": "La4C2Cl5", "space_group": "Immm", "share_of_atoms": 0.445, "formation_energy_eV_per_atom": -1.985, "structure_is_from": "the Materials Project"}, {"formula": "La4B4Cl5", "space_group": "C2/m", "share_of_atoms": 0.335, "formation_energy_eV_per_atom": -1.768, "structure_is_from": "the Materials Project"}, {"formula": "La3BC2Cl2", "space_group": "Pnma", "share_of_atoms": 0.176, "formation_energy_eV_per_atom": -1.381, "structure_is_by_analogy": true}, {"formula": "La", "share_of_atoms": 0.044}], "energy_above_that_mixture_meV_per_atom": -14}, "measured": ["The calculation began from the structure of COD 7222795 (Zeitschrift für Naturforschung B 60, 499, 2005).", "Measured on La3BCCl3 (P21/m): volume 22.15 Å³/atom (diffraction)."], "structure": {"cell": {"a": 3.891, "b": 8.243, "c": 11.339, "alpha": 100.61, "beta": 91.63, "gamma": 90.67}, "sites": [["La", "2i", 0.2131, 0.298, 0.1133], ["La", "2i", 0.2208, 0.898, 0.1862], ["La", "2i", 0.2561, 0.7863, 0.6005], ["B", "2i", 0.3363, 0.9534, 0.9543], ["C", "2i", 0.2861, 0.8889, 0.8174], ["Cl", "2i", 0.244, 0.4691, 0.3663], ["Cl", "2i", 0.261, 0.1473, 0.5973], ["Cl", "2i", 0.2675, 0.4047, 0.8746]], "relaxed_in": "r²SCAN", "before_relaxation": {"source": "a measured one from the Crystallography Open Database", "space_group": "P2_1/m", "cell": {"a": 8.204, "b": 3.882, "c": 11.328, "beta": 100.82}, "sites": [["La", "2e", 0.1109, 0.25, 0.3091], ["La", "2e", 0.2183, 0.25, 0.9007], ["La", "2e", 0.7036, 0.25, 0.3861], ["B", "2e", 0.0286, 0.25, 0.5399], ["C", "2e", 0.1069, 0.25, 0.6832], ["Cl", "2e", 0.5235, 0.25, 0.1336], ["Cl", "2e", 0.5917, 0.25, 0.6247], ["Cl", "2e", 0.8541, 0.25, 0.9061]]}}, "notes_on_the_results": {"notes": ["The hull is built from a list of measured and predicted phases of these elements, in the same method. Most of those were relaxed by a learned potential and then loosely by DFT, which in a few left the potential's cell as it was. Unlike the crystal, the competing phases and elements weren't searched for opposed orders of spins that no one atom holds, which could lower some of them.", "The crystal's relaxation began in space group P2_1/m with 16 atoms in the primitive cell, and didn't keep that symmetry.", "The formation energy is relative to double hcp La, α-rhombohedral B, graphite and Cl₂ molecules.", "Another structure of this formula, a measured one (COD 7222795) in space group P2_1/m, lies 14 meV per atom above the crystal.", "Each spin is spread over several atoms or lies between them. The spin density's absolute value adds up to 0.64 μB per formula unit, and the moments within atomic spheres, without their signs, to 0.06. The state that counts as parallel spins has a net moment of 0.81 μB per formula unit. DFT often gives a metal weak moments that the real one lacks, so this one's may not be real.", "Against the structure on which the magnetic orders were first compared, the lowest one's relaxation strains the crystal by up to 3.4% and shifts atoms by up to 0.34 Å."]}, "run_times": {"relaxation_and_ground_state": ["r²SCAN single point, 22 runs: from 20 s (16 atoms, 96 k-points, light settings) to 5.5 min (32 atoms, 24 k-points, spin-polarised, light settings) on 4 vCPUs, summing to 41 min.", "r²SCAN single point, 24 runs: from 8 s (16 atoms, 96 k-points, light settings) to 4.7 min (32 atoms, 147 k-points, spin-polarised) on 16 vCPUs, summing to 31 min.", "r²SCAN relaxation, 4 runs: from 30 s (16 atoms, 120 k-points, 7 steps) to 3.6 min (32 atoms, 60 k-points, spin-polarised, 10 steps) on 16 vCPUs, summing to 6.3 min.", "r²SCAN single point (16 atoms, 48 k-points, spin-polarised, light settings): 2.2 min on 16 vCPUs (Intel Xeon).", "r²SCAN single point with band energies (32 atoms, 147 k-points, bands at 211 k-points, spin-polarised): 9.9 min on 16 vCPUs (Intel Xeon).", "Together these used 16 vCPU-hours."]}}